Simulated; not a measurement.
{"formula": "Al2O3", "crystal": "Al2O3", "space_group": "R-3c", "property": "how much a point defect lowers the lattice thermal conductivity", "of": {"defect": "Hf on Al's site", "site": "12c (0, 0, 0.1482)", "charge": -1, "unpaired_electrons": 0, "guest's_distance_from_that_site_in_r²SCAN_Å": 0.25, "masses_amu": {"Hf": 178.5, "Al": 27.0}, "1e20_per_cm3_as_percent_of_the_atoms": 0.085}, "series": ["Defects on Al's site in Al2O3, at a charge of −1, as scatterers of heat", "Hf on Al's site in Al2O3, at each charge, as a scatterer of heat", "Hf on Al's site in different crystals, at a charge of −1, as a scatterer of heat"], "method": {"programs": "VASP 6.6.1 for the forces, phono3py 4.13 for three-phonon scattering and the Boltzmann equation, FourPhonon 1.3 for four-phonon scattering, and our own scripts for the sum over the three lowest branches, isotope scattering (by Tamura's formula), relaxations, force constants and T-matrix", "steps": ["The defect's spin and starting structure were taken from a separate search of ours in VASP, among several structures. By that search's energies in r²SCAN, set against HSE06's band edges, this is its stable charge for Fermi levels from 7.62 to 8.07 eV above the valence-band top, in a gap of 8.11 eV.", "It was relaxed in r²SCAN in supercells of 80 and 160 sites, and from r²SCAN's structure in HSE06 and in PBEsol in 80, each at that method's own lattice constants, in a uniform background charge. Its distances and stretching constants are given for the large supercell in r²SCAN, and for the small one in the other two.", "In each of those, force constants were calculated for the guest and its first neighbours, and for any far-moved or spin-bearing atoms and their neighbours, by moves of ±0.02 Å, with symmetry used for equivalent atoms. In r²SCAN's small supercell that was done for the nearest 18 atoms, out to about the second neighbours, and every method takes the outer ones' part from there. In r²SCAN's large supercell it was also done for 6 atoms at the ends of the bonds beyond those that the strain weakens most, and every method takes their part from there. HSE06 and PBEsol take the change from the small supercell to the large one from r²SCAN. Further out, to about 8 Å, the change in the force constants comes from the defect's strain and the pure crystal's third-order constants.", "Each phonon's rate of scattering is the T-matrix's, which holds to all orders for one defect in an endless crystal (after Mingo and others, 2010). It's averaged over the defect's orientations, multiplied by the concentration, and added to the phonon's other rates. A rate that is given for a frequency is a weighted mean over the phonons within about 12% of it, each scaled to it as the fourth power (or within about 20% and as the square, for the pure crystal's). So near a sharp resonance it can be far from the rate at that very frequency. Mass and bonds interfere, so their separate parts don't add up to the whole. A resonance here is a frequency at which one scattering channel's phase shift rises through an odd multiple of π/2, where that channel scatters as strongly as it can. It may be sharp or very broad, and is counted only if the shift goes on by at least 0.1π before it falls back. The shifts are found with the crystal's spectrum smoothed over about 0.2% of its highest frequency, so a resonance that needs a sharper feature of that spectrum, such as a flat band's edge, isn't counted. In 200 tests on coarser grids of frequencies and wavevectors, 96% gave the same result within 3%. In the others the lowest resonance moved by up to 60%, or was found on only one grid.", "The pure crystal was relaxed in each method, at 0 K and with no thermal expansion. HSE06's was relaxed in r²SCAN with the hybrid's change in the forces and stress added, as found in a supercell of 80 atoms.", "Its harmonic force constants come from moving each atom by ±0.02 Å, in r²SCAN in a supercell of 160 atoms. HSE06's and PBEsol's are those, plus the method's own difference from r²SCAN in 80 atoms. Each supercell has one k-point, away from Γ, and a cutoff of 420 eV. The dipoles' long-range part has VASP's Born charges in PBEsol, and the electronic permittivity in r²SCAN from our DFT code. It's multiplied by 1.01 in HSE06 and 0.92 in PBEsol, as fitted to their distant force constants.", "Its third- and fourth-order constants were fitted to the forces in small, randomly shaken supercells, in r²SCAN and in PBEsol. HSE06 has no fit of its own. It takes r²SCAN's, with the third order multiplied by 0.99, the ratio of the two methods' cubic forces in one shaken supercell.", "The conductivity is the lattice's alone, with three-phonon, four-phonon and natural isotope scattering, and is a mean over directions unless one is named. Relaxation times were summed over a mesh of 2,535 wavevectors, except in the three lowest branches, which our own script summed over 6,000 distinct ones that crowd towards Γ. There the three- and four-phonon rates are interpolated, with the three-phonon ones near Γ calculated on meshes two and four times as fine. For longer waves than were calculated, both are taken to fall as the square of the frequency. What the full solution of the Boltzmann equation adds to the relaxation times' result was taken from a mesh of 441 wavevectors, and the tunnelling between branches was added."], "known_error": "This method missed our pass mark against measurements at 300 K. For 11 impurities that give few free carriers, r²SCAN's added thermal resistivity is typically off by a factor of 1.6, either way, where the mark was 1.5. The worst three are off by 2.5 to 3, and the conductivity itself typically by 22%. Of 21 pairs of their samples that differ clearly, 15 are in the right order. A twelfth impurity gave no result. No oxide is in that check. It's much worse for dopants that give free carriers. For five in Si, 3C-SiC and GaN, the measured added resistivity is typically four times r²SCAN's, and can be far more, probably because the carriers' own scattering is left out. So these values aren't those of a crystal with that many free carriers. The change in the force constants is cut off beyond the nearest atoms, in every method alike. Against r²SCAN's own forces for a frozen sound wave, on ten dopants, that put the bonds' part of the scattering off by about 10% in the middle of the acoustic band, and by a typical factor of 1.5 (2.7 at worst) at the lowest frequencies tested, either way. Against published calculations of 12 defects, r²SCAN's added resistivity is within 40% for nine. For three shallow dopants it's about two to four times smaller than theirs, which we haven't explained."}, "results": {"r²SCAN": {"mean_conductivity_at_300_K_without_free_carriers_W_per_m_K": {"pure": 38.8, "1e17 per cm³": 38.8, "1e18 per cm³": 38.3, "1e19 per cm³": 35.0, "1e20 per cm³": 23.6, "1e21 per cm³": 9.84}, "defects_per_cm3_that_lower_it_by": {"a tenth": 1e+19, "half": 1.8e+20}, "with_1e20_defects_per_cm3": {"fall_at_300_K_percent": 39, "added_thermal_resistivity_at_300_K_m_K_per_kW": 17, "conductivity_at_300_K_with_part_of_the_scattering_W_per_m_K": {"the change of mass alone": 27.8, "the change of the bonds alone": 28.7}, "other_conductivities_W_per_m_K": {"across c, at 300 K": {"pure": 38.9, "with_defects": 23.9}, "along c, at 300 K": {"pure": 38.7, "with_defects": 23.0}, "at 200 K": {"pure": 76.0, "with_defects": 35.0}, "at 400 K": {"pure": 26.5, "with_defects": 18.4}, "at 600 K": {"pure": 16.7, "with_defects": 13.2}, "with boundaries that limit free paths to 20 nm, at 300 K": {"pure": 13.3, "with_defects": 10.0}, "with boundaries that limit free paths to 100 nm, at 300 K": {"pure": 22.5, "with_defects": 14.4}, "with boundaries that limit free paths to 1000 nm, at 300 K": {"pure": 32.2, "with_defects": 18.7}}, "below_which_half_of_the_heat_is_carried_by_relaxation_times_at_300_K": {"frequency_THz": {"pure": 5.1}, "free_path_nm": {"pure": 53}}, "mean_scattering_rates_of_phonons_at_300_K_per_ns": {"2 THz": {"by_the_defects": 6.9, "by_their_mass_alone": 3.8, "by_their_bonds_alone": 1.3, "in_the_pure_crystal": 33}, "3 THz": {"by_the_defects": 210, "by_their_mass_alone": 57, "by_their_bonds_alone": 8.1, "in_the_pure_crystal": 75}, "4 THz": {"by_the_defects": 480, "by_their_mass_alone": 550, "by_their_bonds_alone": 43, "in_the_pure_crystal": 130}, "6 THz": {"by_the_defects": 160, "by_their_mass_alone": 90, "by_their_bonds_alone": 230, "in_the_pure_crystal": 260}, "8 THz": {"by_the_defects": 190, "by_their_mass_alone": 71, "by_their_bonds_alone": 150, "in_the_pure_crystal": 360}, "12 THz": {"by_the_defects": 210, "by_their_mass_alone": 43, "by_their_bonds_alone": 190, "in_the_pure_crystal": 350}}}, "lowest_resonance": {"frequency_THz": 3.3}, "the_guest's_neighbours": [{"to": "3 O", "distance_Å": 2.02, "stretching_constant_eV_per_Å2": 13.1}, {"to": "3 O", "distance_Å": 2.21, "stretching_constant_eV_per_Å2": 4.7}], "Al's_neighbours_in_the_pure_crystal": [{"to": "3 O", "distance_Å": 1.85, "stretching_constant_eV_per_Å2": 6.7}, {"to": "3 O", "distance_Å": 1.97, "stretching_constant_eV_per_Å2": 1.5}], "principal_stiffnesses_against_moving_that_atom_alone_eV_per_Å2": {"Hf": [29.4, 35.4, 35.4], "Al in the pure crystal": [20.3, 23.0, 23.0]}}, "HSE06": {"mean_conductivity_at_300_K_without_free_carriers_W_per_m_K": {"pure": 36.7, "1e17 per cm³": 36.6, "1e18 per cm³": 36.2, "1e19 per cm³": 33.2, "1e20 per cm³": 22.7, "1e21 per cm³": 9.59}, "defects_per_cm3_that_lower_it_by": {"a tenth": 1.1e+19, "half": 2e+20}, "with_1e20_defects_per_cm3": {"fall_at_300_K_percent": 38, "added_thermal_resistivity_at_300_K_m_K_per_kW": 17, "conductivity_at_300_K_with_part_of_the_scattering_W_per_m_K": {"the change of mass alone": 26.6, "the change of the bonds alone": 27.5}, "other_conductivities_W_per_m_K": {"across c, at 300 K": {"pure": 36.7, "with_defects": 23.0}, "along c, at 300 K": {"pure": 36.6, "with_defects": 22.1}, "at 200 K": {"pure": 71.3, "with_defects": 33.6}, "at 400 K": {"pure": 25.2, "with_defects": 17.7}, "at 600 K": {"pure": 15.9, "with_defects": 12.6}, "with boundaries that limit free paths to 20 nm, at 300 K": {"pure": 12.9, "with_defects": 9.78}, "with boundaries that limit free paths to 100 nm, at 300 K": {"pure": 21.5, "with_defects": 13.9}, "with boundaries that limit free paths to 1000 nm, at 300 K": {"pure": 30.5, "with_defects": 18.1}}, "below_which_half_of_the_heat_is_carried_by_relaxation_times_at_300_K": {"frequency_THz": {"pure": 5.1}, "free_path_nm": {"pure": 51}}, "mean_scattering_rates_of_phonons_at_300_K_per_ns": {"2 THz": {"by_the_defects": 7.2, "by_their_mass_alone": 4.0, "by_their_bonds_alone": 1.4, "in_the_pure_crystal": 35}, "3 THz": {"by_the_defects": 200, "by_their_mass_alone": 62, "by_their_bonds_alone": 8.3, "in_the_pure_crystal": 80}, "4 THz": {"by_the_defects": 460, "by_their_mass_alone": 550, "by_their_bonds_alone": 41, "in_the_pure_crystal": 140}, "6 THz": {"by_the_defects": 160, "by_their_mass_alone": 85, "by_their_bonds_alone": 230, "in_the_pure_crystal": 280}, "8 THz": {"by_the_defects": 190, "by_their_mass_alone": 69, "by_their_bonds_alone": 150, "in_the_pure_crystal": 380}, "12 THz": {"by_the_defects": 210, "by_their_mass_alone": 42, "by_their_bonds_alone": 200, "in_the_pure_crystal": 380}}}, "lowest_resonance": {"frequency_THz": 3.4}, "the_guest's_neighbours": [{"to": "3 O", "distance_Å": 2.01, "stretching_constant_eV_per_Å2": 13.3}, {"to": "3 O", "distance_Å": 2.2, "stretching_constant_eV_per_Å2": 4.8}], "Al's_neighbours_in_the_pure_crystal": [{"to": "3 O", "distance_Å": 1.85, "stretching_constant_eV_per_Å2": 6.4}, {"to": "3 O", "distance_Å": 1.97, "stretching_constant_eV_per_Å2": 1.4}], "principal_stiffnesses_against_moving_that_atom_alone_eV_per_Å2": {"Hf": [30.4, 35.5, 35.5], "Al in the pure crystal": [19.9, 22.7, 22.7]}}, "PBEsol": {"mean_conductivity_at_300_K_without_free_carriers_W_per_m_K": {"pure": 35.9, "1e17 per cm³": 35.9, "1e18 per cm³": 35.4, "1e19 per cm³": 32.4, "1e20 per cm³": 21.9, "1e21 per cm³": 9.13}, "defects_per_cm3_that_lower_it_by": {"a tenth": 1e+19, "half": 1.9e+20}, "with_1e20_defects_per_cm3": {"fall_at_300_K_percent": 39, "added_thermal_resistivity_at_300_K_m_K_per_kW": 18, "conductivity_at_300_K_with_part_of_the_scattering_W_per_m_K": {"the change of mass alone": 26.0, "the change of the bonds alone": 26.2}, "other_conductivities_W_per_m_K": {"across c, at 300 K": {"pure": 36.1, "with_defects": 22.3}, "along c, at 300 K": {"pure": 35.5, "with_defects": 21.3}, "at 200 K": {"pure": 69.5, "with_defects": 32.2}, "at 400 K": {"pure": 24.7, "with_defects": 17.2}, "at 600 K": {"pure": 15.6, "with_defects": 12.3}, "with boundaries that limit free paths to 20 nm, at 300 K": {"pure": 12.7, "with_defects": 9.63}, "with boundaries that limit free paths to 100 nm, at 300 K": {"pure": 21.2, "with_defects": 13.6}, "with boundaries that limit free paths to 1000 nm, at 300 K": {"pure": 29.9, "with_defects": 17.6}}, "below_which_half_of_the_heat_is_carried_by_relaxation_times_at_300_K": {"frequency_THz": {"pure": 5.0}, "free_path_nm": {"pure": 49}}, "mean_scattering_rates_of_phonons_at_300_K_per_ns": {"2 THz": {"by_the_defects": 9.7, "by_their_mass_alone": 4.5, "by_their_bonds_alone": 1.9, "in_the_pure_crystal": 36}, "3 THz": {"by_the_defects": 400, "by_their_mass_alone": 77, "by_their_bonds_alone": 13, "in_the_pure_crystal": 81}, "4 THz": {"by_the_defects": 320, "by_their_mass_alone": 510, "by_their_bonds_alone": 100, "in_the_pure_crystal": 140}, "6 THz": {"by_the_defects": 170, "by_their_mass_alone": 78, "by_their_bonds_alone": 190, "in_the_pure_crystal": 280}, "8 THz": {"by_the_defects": 190, "by_their_mass_alone": 67, "by_their_bonds_alone": 150, "in_the_pure_crystal": 360}, "12 THz": {"by_the_defects": 200, "by_their_mass_alone": 39, "by_their_bonds_alone": 190, "in_the_pure_crystal": 380}}}, "lowest_resonance": {"frequency_THz": 3.1}, "the_guest's_neighbours": [{"to": "3 O", "distance_Å": 2.01, "stretching_constant_eV_per_Å2": 13.2}, {"to": "3 O", "distance_Å": 2.21, "stretching_constant_eV_per_Å2": 4.3}], "Al's_neighbours_in_the_pure_crystal": [{"to": "3 O", "distance_Å": 1.86, "stretching_constant_eV_per_Å2": 6.4}, {"to": "3 O", "distance_Å": 1.97, "stretching_constant_eV_per_Å2": 1.6}], "principal_stiffnesses_against_moving_that_atom_alone_eV_per_Å2": {"Hf": [26.8, 33.8, 33.8], "Al in the pure crystal": [19.0, 21.7, 21.7]}}}, "agreement": "At 300 K, 1e20 of these defects per cm³ lower the mean conductivity by 39% in r²SCAN, 38% in HSE06 and 39% in PBEsol. So the methods agree closely on the added resistivity, whose largest value is 1.07 times the smallest. Beside that of the Al that it replaces, the guest's mean stiffness is 52% higher in r²SCAN, 55% higher in HSE06 and 51% higher in PBEsol. In every method the changes of mass and of the bonds scatter about equally. The lowest resonance is at 3.3 THz in r²SCAN, 3.4 THz in HSE06 and 3.1 THz in PBEsol.", "structure": {"host": {"cell_in_Å": {"r²SCAN": {"a": 4.754, "c": 12.98}, "HSE06": {"a": 4.751, "c": 12.973}, "PBEsol": {"a": 4.773, "c": 13.008}}, "sites_in_r²SCAN": [["Al", "12c", 0.0, 0.0, 0.1482], ["O", "18e", 0.3063, 0.0, 0.25]], "starting_structure": "a measured one from the Crystallography Open Database"}, "the_guest's_place_in_r²SCAN_as_fractions_of_the_cell": [0.0, 0.0, 0.129], "nearby_atoms_in_r²SCAN_in_Å_from_the_guest_with_x_along_a_and_y_in_the_plane_of_a_and_b": [["Hf", 0.0, 0.0, 0.0], ["O", 1.06, 1.63, -0.55], ["O", -1.94, 0.1, -0.55], ["O", 0.88, -1.73, -0.55], ["O", 1.53, 0.03, 1.6], ["O", -0.79, 1.31, 1.6], ["O", -0.74, -1.34, 1.6], ["Al", 0.0, 0.0, -2.67], ["Al", 0.0, 0.0, 2.86], ["Al", -2.44, 1.39, 0.77], ["Al", 0.02, -2.81, 0.77], ["Al", 2.43, 1.42, 0.77], ["O", -1.65, 2.62, -0.58], ["O", 3.1, 0.12, -0.58], ["O", -1.45, -2.74, -0.58]]}, "notes": {"on all the methods": ["These values are for this defect alone, spread at random, with no clusters or precipitates. The higher concentrations may be far more than the crystal can dissolve.", "A charged defect comes with free carriers or with other defects that balance its charge, and their own scattering is left out, as is any heat that carriers conduct. For a shallow dopant, the free carriers can scatter more than the dopant does.", "The charge's pull on the ions is included only within the supercell. In 16 tests in r²SCAN, carrying it on to 11 Å by Coulomb's law typically raised the added resistivity by about 10% (from −4 to +21%), so it's probably a little low here, unless other charges screen that pull. The rates at the lowest frequencies typically rose by half, and at most nearly threefold, while some others fell. In 56 more tests it moved the lowest resonance by over 10% in about a tenth, and at most by a factor of two.", "Spin–orbit coupling is left out.", "In r²SCAN, the added resistivity at 1e20 per cm³ changes by 0.34% without the finest mesh of wavevectors, by relaxation times, and by 0.13% if the second neighbours' own force constants come from the strain alone.", "One of the pure crystal's shear moduli can be found from its long waves in two ways, which elasticity requires to agree. As speeds of sound, they differ by 7% in r²SCAN, probably from errors in the supercell's most distant force constants. ", "The pure crystal's own force constants and scattering rates were calculated once beforehand, in 304 core-hours, which the runs below leave out.", "VASP prints its BRMIX warning once in a charged cell's first, rough run, since that starts from neutral atoms' density. That one is harmless."]}, "run_times": ["r²SCAN relaxation in VASP, 2 runs (80 to 160 atoms): 762 to 1,005 s each on 16 vCPUs (AMD EPYC, Intel Xeon).", "r²SCAN force constants in VASP, 5 runs (80 to 160 atoms): 1,356 to 4,436 s each on 16 vCPUs (AMD EPYC, Intel Xeon).", "the change in the force constants, and the supercell's stability, 5 runs: 1 to 3 s each on 4 vCPUs (AMD EPYC, Intel Xeon).", "the T-matrix, and the Boltzmann equation in phono3py, 3 runs: 231 to 306 s each on 16 vCPUs (AMD EPYC, Intel Xeon).", "the scattering's phase shifts, for any resonances, 3 runs: 93 to 114 s each on 16 vCPUs (AMD EPYC, Intel Xeon).", "HSE06 relaxation in VASP (80 atoms): 864 s on 16 vCPUs (AMD EPYC).", "HSE06 force constants in VASP, 2 runs (80 atoms): 2,540 to 3,137 s each on 16 vCPUs (AMD EPYC, Intel Xeon).", "PBEsol relaxation in VASP (80 atoms): 157 s on 16 vCPUs (AMD EPYC).", "PBEsol force constants in VASP (80 atoms): 775 s on 16 vCPUs (Intel Xeon)."]}